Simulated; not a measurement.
{"formula": "Ni2MnGa", "space_group": "Fm-3m", "property": "orbital make-up of the electronic states", "method": {"name": "r²SCAN, with Löwdin's projections of the states", "program": "our DFT code", "known_error": "In our tests on 61 crystals, our DFT code and VASP agreed within 0.05 eV on a centre and 1 point on a share nine times in ten, but another choice of orbitals often changes a share by 10 to 60% of itself, and typically moves a centre by 0.1 eV, or by 0.3 for an early metal's d and 0.7 for a metal's p."}, "notes": ["Our DFT code projects the states on free atoms' orbitals, made orthogonal by Löwdin's method, and our own script averages over energy, so counts and shares are approximate.", "A shell's centre is the mean energy of the middle 80% of its filled states, over all its element's atoms, and its marks are the means around their 10% and 90% points. Its count includes its share of the bonds, so a formally empty shell has one too.", "Energies are from the Fermi level, and states are counted down to −12 eV, or −17 for Ga 4s and Ga 4p. A shell may have gaps between its marks, so its centre is a mean and needn't be a level. Weight in a distant band can pull a mark far out, and the centre too.", "Densities of states are of both spins, and are converged to about 5%, except beside narrow peaks and in dips. Those at the Fermi level are averaged over about 0.1 eV, so beside a steep edge they take in its tail.", "The rest of the states lies in shells that aren't named, such as most elements' outer s, or in no orbital, as between the atoms. Most metals' empty p shells aren't projected on, so their neighbours' counts and shares take in part of that weight.", "The remaining notes are on the crystal's structure and ground state.", "A real form can lie above another if it is made at high pressure or temperature. DFT can also misrank two forms, as r²SCAN puts rutile above anatase, and hcp Co above bcc.", "r²SCAN can give a metal moments that are too large, or that the real one lacks, and can choose the wrong order."], "caution": "The crystal's structure or ground state is in some doubt; see the notes after the results.", "structure": {"cell": {"a": 5.769}, "sites": [["Ni", "8c", 0.25, 0.25, 0.25], ["Mn", "4a", 0, 0, 0], ["Ga", "4b", 0.5, 0.5, 0.5]], "relaxed_in": "r²SCAN", "starting_structure": "a calculated one from the Materials Project"}, "values": {"filled_shells": {"Ni 3d": {"electrons_per_atom": 8.9, "centre_eV": -2.41, "lower_mark_eV": -4.1, "upper_mark_eV": -1.3}, "Mn 3d": {"electrons_per_atom": 5.6, "centre_eV": -3.01, "lower_mark_eV": -4.9, "upper_mark_eV": -1.3}, "Ga 4s": {"electrons_per_atom": 1.3, "centre_eV": -7.84, "lower_mark_eV": -9.7, "upper_mark_eV": -3.4}, "Ga 4p": {"electrons_per_atom": 2.9, "centre_eV": -4.1, "lower_mark_eV": -6.7, "upper_mark_eV": -1.1}}, "states_at_the_fermi_level_per_eV_per_atom": 0.81, "mean_states_per_eV_per_atom_in_ranges_from_the_fermi_level": {"−1.5 to 0 eV": 0.58, "−0.3 to 0 eV": 0.66, "0 to 0.3 eV": 0.6, "0 to 1.5 eV": 0.46}, "shares_at_the_fermi_level_percent": {"Ni 3d": 68, "Ga 4p": 13, "Mn 3d": 10, "Ga 4s": 2, "the rest": 8}, "states_at_the_fermi_level_per_eV_per_atom_of_its_element": {"Ni 3d": 1.11, "Mn 3d": 0.31, "Ga 4s": 0.053, "Ga 4p": 0.42}}, "ground_state": {"method": "r²SCAN", "program": "our DFT code", "energy_above_hull_meV_per_atom": 11, "magnetic_order": "ferromagnetic"}, "notes_on_the_results": {"notes": ["Within 1.5 eV of the Fermi level the density of states, per eV and atom and averaged over about 0.1 eV, is highest (1.88) at the lower end of that range. Within 1.5 eV of the Fermi level it is lowest (0.26) at −0.55 eV.", "The remaining notes are on the crystal's structure and ground state.", "The crystal lies 11 meV per atom above another structure of this formula, one from the Materials Project in space group I4/mmm."]}, "run_times": {"this_property": ["Our DFT code, r²SCAN single point with density of states (4 atoms, 11×11×11 k-mesh, 20×20×20 k-mesh for the density of states, spin-polarised): 60 s on 4 vCPUs (Intel Xeon)."]}}